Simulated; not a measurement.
{"formula": "Na3Pu3VS8", "space_group": "R-3m", "property": "plasma frequency and Fermi velocity", "method": {"name": "r²SCAN", "program": "The DFT code and BoltzTraP2 26.3.1", "known_error": "In our tests on 28 metals, its plasma frequencies missed the measured ones by 13% in the median and were mostly too high, most of all in the magnets Fe and FeSn, at 1.7 and 2.6 times the measured."}, "notes": ["BoltzTraP2 interpolated the bands from 189 irreducible k-points. The sums over the Fermi surface are at 300 K, without spin–orbit coupling. The plasma frequency is Drude's, unscreened. All electrons are taken to have one mean free path λ, which isn't calculated. Correlations that make electrons heavier are left out.", "In reality an actinide's 5f bands are much changed by spin–orbit coupling and by correlation, which are left out, so these figures are only a rough guide wherever those bands reach the Fermi level.", "These are the figures of the magnetic order that is given, and can change much with that order.", "The remaining notes are on the crystal's structure and ground state.", "A partly filled 5f shell has several states in r²SCAN, and a calculation can end in one that is up to 0.1 eV per atom above the lowest, with another gap and another ranking of the magnetic orders.", "r²SCAN puts the filled 5f levels of plutonium too high and the empty ones too low, which can close a gap, and then makes its magnetic order unreliable.", "Without a U, r²SCAN can turn an insulating sulfide or selenide with moments into a metal, as r²SCAN did GaV₄S₈ in our tests, though most such metals had no gap in HSE06 either.", "r²SCAN can give a metal moments that are too large, or that the real one lacks, and can choose the wrong order."], "caution": "Some of these results are doubtful; see the notes after them.", "values": {"plasma_frequency_eV": 0.28, "rms_fermi_velocity_1e5_m_per_s": 0.39, "resistivity_times_mean_free_path_1e-16_ohm_m2": 337, "lowest_plasma_frequency_eV": 0.04, "highest_plasma_frequency_eV": 0.34, "resistivity_times_mean_free_path_along_best_axis_1e-16_ohm_m2": 230, "resistivity_times_mean_free_path_along_worst_axis_1e-16_ohm_m2": null, "spin_polarisation_of_current_percent": 100}, "structure": {"cell": {"a": 7.9, "c": 19.854}, "sites": [["Na", "9d", 0.5, 0, 0.5], ["Pu", "9e", 0.5, 0, 0], ["V", "3a", 0, 0, 0], ["S", "6c", 0, 0, 0.255], ["S", "18h", 0.1532, 0.8468, 0.0698]], "relaxed_in": "r²SCAN", "starting_structure": "a calculated one from the Alexandria database"}, "ground_state": {"method": "r²SCAN", "program": "dft", "energy_above_hull_meV_per_atom": 21, "magnetic_order": "ferromagnetic", "kind_of_order_is_decided_in_this_method": false}, "notes_on_the_results": {"notes": ["The plasma frequency is 0.34 eV in the ab plane and 0.04 along c, with a root mean square of 0.28.", "The resistivity times λ is 230 × 10⁻¹⁶ Ω m² in the ab plane and 4900 along c, with a harmonic mean of 337. A product of over 999 isn't given as a value, since it is only rough, and the k-mesh's noise can make it far too low.", "The mean plasma frequency is 0.28 eV for the majority spin and 0.00 eV for the minority spin, which add in squares. In these sums the two spins have 0.48 and 0.00 states per eV and atom. With one relaxation time, the current's spin polarisation is 100%, in favour of the majority spin.", "A plasma frequency under 0.2 eV may be mostly the k-mesh's noise.", "The remaining notes are on the crystal's structure and ground state.", "The ground state's moments on plutonium are the spins alone, without the orbital moments that spin–orbit coupling brings. The real moments on plutonium, and their order, may be quite different, or they may vanish.", "The magnetic order is undecided, since the lowest states are too close to rank with confidence.", "The V ions lie on a symmetry axis and, by a rough count from the net moment, may have their d level partly filled, and no run started from a Jahn–Teller distortion that alternates from ion to ion. So r²SCAN could have missed a gap that needs such a distortion, or an order of the orbitals or charges.", "Spin–orbit coupling takes the ground state's density of states at the Fermi level from 0.51 to 0.67 per eV per atom. So large a change may come from a sharp peak, and is then unreliable."]}, "run_times": {"this_property": ["r²SCAN single point with band energies, 5 runs (15 atoms, 400 k-points, spin-polarised): from 72 s (bands at 32 k-points) to 2.3 min (bands at 320 k-points) on 16 vCPUs, summing to 8.2 min.", "BoltzTraP2, band interpolation and Boltzmann transport, 3 runs (15 atoms, 8 bands): from 3 s (32 irreducible k-points) to 4 s (80 irreducible k-points) on 4 vCPUs (Intel Xeon), summing to 10 s.", "Together these used 2.2 vCPU-hours."]}}